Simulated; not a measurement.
{"formula": "CdMn3Br8", "space_group": "R-3m", "property": "effective masses", "method": {"name": "r²SCAN+U+rVV10 without spin–orbit coupling or phonons, as the bare bands' conductivity masses, averaged over each edge's carriers at 300 K", "program": "The DFT code and BoltzTraP2 26.3.1", "known_error": "We have no test on magnets, whose masses depend strongly on the functional and the U."}, "notes": ["A carrier's mass is the harmonic mean over directions.", "The distance to the next band is the least at one k-point, among the states within 0.1 eV of the edge.", "Spin–orbit coupling splits a degenerate valence top, and can make the holes' density-of-states mass lighter.", "The moments are held in their order, which a real crystal may have lost at 300 K. Another order, even of nearly the same energy, can halve or double a heavy mass.", "Values are capped at 50 mₑ. A heavier mass is only rough, and the interpolation's noise can make it far too light.", "These masses can depend strongly on the U, and with the same U two codes differed by a quarter in one of our tests. Real carriers in such a crystal may hop as small polarons, which are left out.", "The remaining notes are on the crystal's structure and ground state.", "In our tests on five chlorides and bromides, the gap in r²SCAN with a U was up to 1.5 eV too narrow.", "r²SCAN+U+rVV10 can choose the wrong magnetic order, or give one to a crystal that really has none."], "structure": {"cell": {"a": 7.788, "c": 18.819}, "sites": [["Cd", "3a", 0, 0, 0], ["Mn", "9e", 0.5, 0, 0], ["Br", "6c", 0, 0, 0.253], ["Br", "18h", 0.1628, 0.8372, 0.5851]], "relaxed_in": "r²SCAN+U+rVV10 (U = 1.7 eV on Mn)", "starting_structure": "a calculated one from the Alexandria database"}, "values": {"electron_mass_mₑ": 0.46, "electron_masses_by_direction_mₑ": {"in the ab plane": 0.38, "along c": 0.79}, "electron_density_of_states_mass_mₑ": 0.46, "effective_density_of_conduction_states_at_300_K_per_cm3": 7.8e+18, "distance_to_the_next_conduction_band_of_its_spin_eV": 0.43, "hole_mass_mₑ": 2.8, "hole_masses_by_direction_mₑ": {"in the ab plane": 1.9, "along c": "over 50"}, "hole_density_of_states_mass_mₑ": 5.6, "effective_density_of_valence_states_at_300_K_per_cm3": 3.4e+20, "distance_to_the_next_valence_band_of_its_spin_eV": 0.0}, "ground_state": {"method": "r²SCAN+U+rVV10", "program": "dft", "energy_above_hull_meV_per_atom": 3, "magnetic_order": "antiferromagnetic"}, "notes_on_the_results": {"notes": ["Holes: 1.90 mₑ in the ab plane and 140 along c, with a harmonic mean of 2.83. Their density-of-states mass, with all bands and valleys, is 5.63 mₑ. Two bands of one spin meet at the edge, to within 5 meV.", "The magnetic cell is twice as large as the crystal's primitive cell. That folds the bands, so the next band can be the same one, brought from another wavevector."]}, "run_times": {"this_property": ["r²SCAN+U+rVV10 single point with band energies, 6 runs (24 atoms, 64 k-points, spin-polarised): from 11 s (bands at 3 k-points) to 3.7 min (bands at 320 k-points) on 16 vCPUs (AMD EPYC), summing to 8.7 min.", "BoltzTraP2, band interpolation and Boltzmann transport (24 atoms, 14 bands, 349 irreducible k-points): 9 s on 4 vCPUs (AMD EPYC).", "Together these used 2.3 vCPU-hours."]}}